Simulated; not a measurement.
{"material": "amorphous Sb₂₃Ge₂₁Te₅₆", "family": "selector and phase-change alloys", "design": {"base": "Te", "second": "Ge", "second_percent": 21, "third": "Sb", "third_percent": 23, "fourth": null, "fourth_percent": 0}, "nominal_atomic_percent": {"Ge": 21.0, "Sb": 23.0, "Te": 56.0}, "method": "A learned potential (a NEP) cooled 6 melts of about 100 atoms (starting temperature 1200 K) at 0.7 to 6.3 K/ps, under 0.3 GPa, and another, PET-MAD, annealed them. r²SCAN+rVV10 then relaxed each glass's atoms and volume at 0 K. The melts were cooled under a load, which was chosen to bring six trial glasses near their measured densities. So fast a quench leaves more disorder than a real glass has, and the composition may really crystallise or unmix. The cells were relaxed in r²SCAN+rVV10 at one k-point, without spin, first by VASP and then more tightly by our DFT code, which moved a cell's atoms by up to 0.35 Å. The density, the neighbours, the spectrum and HSE06's levels are our DFT code's, of the cells as it left them. The moduli, the formation energy and any dielectric constant are VASP's, of the cells as VASP had left them. A cell counts as relaxed if no force is over 0.15 eV/Å. A learned potential proposes how the ions follow a strain or a field, and directions in which it slides are pinned. That can leave one cell's modulus a fifth too high. The moduli are Voigt's averages, an upper bound. Neighbours are counted within 0.4 Å of the sum of their covalent radii but not across four-membered rings, and their means are over the atoms. The mean bond length averages each kind of bond's median. The formation energy is from the elements' crystals and molecules, whose runs had their own cutoff and k-meshes, with no correction. The electrons' responses are plain r²SCAN's. The spectrum is our DFT code's, of independent electrons on a 2×2×2 mesh, with the empty bands raised by HSE06's shift. Tauc's line is fitted where α is 100,000 to 400,000 per cm. The index is at 1550 nm, from that spectrum alone. The index leaves out the defects' absorption, below the Tauc gap or under 0.25 eV in r²SCAN. A nearly gapless cell's index can be a fifth from the others'. The gap between a cell's HSE06 levels is left out where its gap at Γ in r²SCAN+rVV10 is under 0.25 eV, as such a cell may have a lower state with spin. In plain r²SCAN the mean gap of the cells whose HSE06 gaps are given is 0.53 eV at Γ, but 0.29 eV on the spectrum's mesh, so a gap at Γ can overstate a cell's band gap.", "check_against_measurements": {"summary": "Against measurements on chalcogenide films and glasses, this method's mean error, and its root-mean-square error in a change, were: density 3% low and 4% (32 cases, and 1 with no value); Young's modulus 14% low and 20% (32 cases); index 7% high and 11% (18 cases); dielectric constant κ 4% high and 24% (8 cases, and 2 with no value); Tauc gap 22% low and 29% (27 cases). Over amorphous materials of all sorts, they were 1% high and 2% for 50 bond lengths, and 1% high and 13% for 53 coordination numbers. Between like materials the Tauc gap did no better than predicting no change. There were too few cases to judge dielectric constant κ. No formation energy or thermal conductivity was compared. The check didn't have our DFT code's relaxation, spectra and levels, so the errors with those are untested.", "properties": {"density": {"bar": "met", "least_change_taken_as_resolved": "10%"}, "Young's modulus": {"bar": "missed, with an error in a change of 20%, against a bar of 13% and 44% for predicting no change", "least_change_taken_as_resolved": "22%"}, "refractive index": {"bar": "missed, with an error in a change of 11%, against a bar of 3.5% and 22% for predicting no change", "least_change_taken_as_resolved": "13%"}, "mean bond length": {"bar": "missed, with an error in a change of 2.7% among films, against a bar of 2% and 22% for predicting no change", "least_change_taken_as_resolved": "4%"}, "mean coordination number": {"bar": "missed, with an error in a change of 13% (15% among films), against a bar of 10% and 69% for predicting no change", "least_change_taken_as_resolved": "17%"}}, "failed": {"Tauc gap, between like materials": "an error in a change of 29%, against a bar of 9% and 24% for predicting no change"}}, "density_g_per_cm3": {"mean": 5.744, "standard_error": 0.039, "cells": 6}, "youngs_modulus_gpa": null, "refractive_index": null, "tauc_gap_ev": {"mean": 0.557, "standard_error": 0.024, "cells": 6}, "mean_coordination": {"mean": 2.787, "standard_error": 0.021, "cells": 6}, "mean_bond_length_angstrom": {"mean": 2.814, "standard_error": 0.009, "cells": 6}, "formation_energy_ev_per_atom": {"mean": 0.03, "standard_error": 0.004, "cells": 6}, "reuss_lower_bound_on_youngs_modulus_gpa": null, "neighbours": {"Ge": {"Ge": {"number": 0.286, "median_distance_angstrom": 2.597}, "Sb": {"number": 0.198, "median_distance_angstrom": 2.751}, "Te": {"number": 2.905, "median_distance_angstrom": 2.732}}, "Sb": {"Ge": {"number": 0.181, "median_distance_angstrom": 2.751}, "Sb": {"number": 0.232, "median_distance_angstrom": 2.938}, "Te": {"number": 2.891, "median_distance_angstrom": 2.895}}, "Te": {"Ge": {"number": 1.089, "median_distance_angstrom": 2.732}, "Sb": {"number": 1.188, "median_distance_angstrom": 2.895}, "Te": {"number": 0.071, "median_distance_angstrom": 2.868}}}, "spectrum": {"note": "Near and below the gap it includes the defect states that so fast a quench leaves. There one cell's transition can dominate, and so coarse a mesh can exaggerate it.", "photon_energy_ev": [0.1, 0.6, 1.1, 1.6, 2.1, 2.6, 3.1, 3.6], "epsilon_2": [0.0, 3.533, 10.677, 17.76, 21.42, 21.345, 18.868, 15.503]}, "each_cells_hse06_gap_between_levels_at_gamma_ev": [0.783, null, 0.613, 0.727, 0.897, null], "hse06_shift_of_the_spectrum_ev": 0.243, "each_cells_refractive_index": [5.56, 4.957, null, null, 4.887, 5.043], "notes_on_the_results": {"why_null": "Values of refractive_index and each_cells_refractive_index that aren't known to be sound are left out. Values of youngs_modulus_gpa and reuss_lower_bound_on_youngs_modulus_gpa that aren't known to be sound are left out.", "remarks": ["5 of the 6 melts showed Bragg peaks at first, and ended amorphous only when cooled again, faster.", "Cell 1 gave no response to a field. As VASP had left it, its Born charges missed their sum rule by over 0.1 e an atom, as a stalled run's can, and it is left out.", "Cell 2 gave no response to a field. As VASP had left it, its gap in r²SCAN is under 0.25 eV, which is too narrow for a finite field.", "Cell 3 gave no response to a field. As VASP had left it, its gap in r²SCAN is under 0.25 eV on the spectrum's finer mesh, which is too narrow for a finite field, and its response is left out.", "Cell 4 gave no response to a field. As VASP had left it, its gap in r²SCAN is under 0.25 eV on the spectrum's finer mesh, which is too narrow for a finite field, and its response is left out.", "HSE06's highest filled and lowest empty levels at Γ may be a defect's.", "HSE06's shift is how much further apart it puts the six levels on each side of the gap, on average, than r²SCAN does.", "Tauc's line is fitted to the cells' mean r²SCAN spectrum of independent electrons, raised by HSE06's shift, where α is 100,000 to 400,000 cm⁻¹.", "The cells that have a spectrum have a mean density of 5.744 g/cm³."]}, "run_times": ["melt and quench on a learned NEP in LAMMPS, and an anneal on PET-MAD-S 1.6, 6 runs (96 to 104 atoms): 800 to 1,661 s each on 4 vCPUs (AMD EPYC, Intel Xeon).", "r²SCAN+rVV10 relaxation in our DFT code, 6 runs (96 to 104 atoms): 68 to 237 s each on 8 vCPUs (AMD EPYC, Intel Xeon).", "r²SCAN optical spectrum and HSE06 levels in our DFT code, 6 runs (96 to 104 atoms): 105 to 164 s each on 16 vCPUs (AMD EPYC)."]}